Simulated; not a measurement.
{"formula": "YIrF6", "space_group": "R-3", "property": "elastic stiffness", "method": {"name": "r²SCAN, from the stresses under strains of about 1% with the atoms relaxed, at 0 K", "program": "dft", "known_error": "In our tests of r²SCAN on semiconductors and insulators without moments, the bulk modulus was typically 6% from the measured one (167 crystals), and the shear modulus 4%, mostly too high (57)."}, "notes": ["The constants are the independent ones, in Voigt's notation, with x along a and y in the plane of a and b.", "The first three moduli are a polycrystal's, as Hill's means of Reuss's and Voigt's bounds, and they give the sound speeds and the Debye temperature. The hydrostatic bulk modulus is a single crystal's, in the limit of zero pressure. The minimum conductivity is Cahill's estimate of what vibrations alone would carry in the same solid fully disordered, at high temperature, and isn't the crystal's.", "An elastically stable crystal can still have unstable vibrations.", "The values leave out spin–orbit coupling.", "The remaining notes are on the crystal's structure and ground state.", "In our tests on compounds of Rh, Ir, Pd, Pt or Au with oxygen or a halogen, the gap in r²SCAN was typically 30 to 50% narrower than HSE06's, which may itself be too wide.", "With spin–orbit coupling a gap in r²SCAN is usually too narrow, so it needn't be nearer the real one than the gap without."], "caution": "Some of these results are doubtful; see the notes after them.", "values": {"bulk_modulus_GPa": 16.2, "shear_modulus_GPa": 15.6, "young_modulus_GPa": 35.4, "poisson_ratio": 0.13, "elastically_stable": true, "elastic_constants_GPa": {"C11": 29.0, "C12": -2.7, "C13": 18.8, "C33": 54.1, "C44": 31.7, "C14": -14.3, "C15": -0.9}, "density_g_per_cm3": 5.5, "hydrostatic_bulk_modulus_GPa": 12.1, "bulk_modulus_bounds_GPa": [12.1, 20.2], "shear_modulus_bounds_GPa": [10.2, 21.0], "universal_anisotropy_index": 6.0, "bulk_over_shear_modulus": 1.04, "young_moduli_along_x_y_z_GPa": [15.5, 15.5, 27.2], "linear_compressibilities_along_x_y_z_per_TPa": [49.3, 49.3, -15.8], "longitudinal_sound_speed_km_per_s": 2.59, "transverse_sound_speed_km_per_s": 1.68, "mean_sound_speed_km_per_s": 1.85, "debye_temperature_K": 223, "minimum_lattice_thermal_conductivity_W_per_m_K": 0.55}, "structure": {"cell": {"a": 5.279, "c": 14.838}, "sites": [["Y", "3a", 0, 0, 0], ["Ir", "3b", 0, 0, 0.5], ["F", "18f", 0.0193, 0.3719, 0.2474]], "relaxed_in": "r²SCAN", "starting_structure": "a calculated one from the Alexandria database"}, "ground_state": {"method": "r²SCAN", "program": "dft", "energy_above_hull_meV_per_atom": 73, "magnetic_order": "none"}, "notes_on_the_results": {"notes": ["The crystal is so anisotropic that its polycrystal's moduli are only a rough guide."]}, "run_times": {"this_property": ["r²SCAN relaxation in a fixed cell for the elastic constants, 4 runs (8 atoms, 196 k-points, 4 steps): 10 to 15 s each on 16 vCPUs (AMD EPYC), summing to 49 s.", "r²SCAN relaxation in a fixed cell for the elastic constants (8 atoms, 196 k-points, 1 step): 7 s on 4 vCPUs (AMD EPYC).", "Together these used 14 vCPU-minutes."]}}